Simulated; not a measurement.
{"formula": "Ba2Au4SnBi3", "space_group": "P-4m2", "property": "electric field gradients and quadrupole couplings", "method": {"name": "r²SCAN+rVV10", "program": "dft", "known_error": "These runs use's own PAW data, which differ from the ground state's."}, "notes": ["Spin–orbit coupling is left out, which can move the gradients at and beside Au, Sn and Bi. In our tests it moved some heavy elements' by next to nothing, and Bi's in Bi₂Se₃ by over half."], "structure": {"cell": {"a": 4.998, "c": 11.168}, "sites": [["Ba", "2g", 0, 0.5, 0.2387], ["Au", "1a", 0, 0, 0], ["Au", "1b", 0.5, 0.5, 0], ["Au", "2g", 0, 0.5, 0.6221], ["Sn", "1c", 0.5, 0.5, 0.5], ["Bi", "1d", 0, 0, 0.5], ["Bi", "2g", 0, 0.5, 0.8719]], "relaxed_in": "r²SCAN+rVV10", "starting_structure": "a calculated one from the Alexandria database"}, "values": {"sites": {"Ba": {"Vzz_1e21_V_per_m2": -1.18, "asymmetry": 0.32, "isotope": "137Ba", "quadrupole_coupling_size_MHz": 6.73, "highest_NQR_line_MHz": 3.42}, "Au1": {"Vzz_1e21_V_per_m2": -4.99, "asymmetry": 0.0, "isotope": "197Au", "quadrupole_coupling_size_MHz": 66.0, "highest_NQR_line_MHz": 33.0}, "Au2": {"Vzz_1e21_V_per_m2": -4.68, "asymmetry": 0.0, "isotope": "197Au", "quadrupole_coupling_size_MHz": 61.9, "highest_NQR_line_MHz": 30.9}, "Au3": {"Vzz_1e21_V_per_m2": 2.44, "asymmetry": 0.57, "isotope": "197Au", "quadrupole_coupling_size_MHz": 32.3, "highest_NQR_line_MHz": 17.0}, "Sn": {"Vzz_1e21_V_per_m2": -14.0, "asymmetry": 0.0}, "Bi1": {"Vzz_1e21_V_per_m2": -47.3, "asymmetry": 0.0, "Vzz_axis": "along c", "isotope": "209Bi", "quadrupole_coupling_size_MHz": 483, "highest_NQR_line_MHz": 80.4}, "Bi2": {"Vzz_1e21_V_per_m2": 3.99, "asymmetry": 0.61, "Vzz_axis": "along c (towards a neighbouring Au)", "isotope": "209Bi", "quadrupole_coupling_size_MHz": 40.8, "highest_NQR_line_MHz": 6.58}}}, "ground_state": {"method": "r²SCAN+rVV10", "program": "dft", "energy_above_hull_meV_per_atom": 26, "magnetic_order": "none"}, "notes_on_the_results": {"notes": ["The gradients are for atoms at rest. Vzz is the tensor's principal value of largest size. A coupling is the size of eQVzz/h, for the isotope's tabulated quadrupole moment Q (Stone, IAEA, INDC(NDS)-0833, 2021, and for Bi arXiv:2503.19488). A site's number counts its element's sites in the structure's order.", "By Löwdin's projections in the DFT code, Bi1's p orbital along the axis of Vzz holds 1.29 electrons, and the two across it 1.04 each on average; Bi2's p orbital along the axis of Vzz holds 1.19 electrons, and the two across it 1.21 each on average. These counts move charge from anions to cations, so they compare only between sites with like neighbours, and to about 0.03 electron. In our tests such counts followed large changes of a gradient, but not always those of about 10%.", "The gradient at Au1, Au2 and Au3 is less sure than the known error says. Those of linear gold(I) were 11 to 38% too small, and those of square-planar gold(III) up to 1.9 mm/s off, most of all where the measured one is near zero.", "At Ba, Au1, Au2, Au3 and Sn, a coarser mesh of k-points may change the gradient by up to a quarter, or by 0.04 × 10²¹ V/m² where it is small."]}, "run_times": {"this_property": ["r²SCAN+rVV10 single point with electric field gradients (10 atoms, 1,440 k-points): 2.9 min on 4 vCPUs (Intel Xeon).", "r²SCAN+rVV10 single point with electric field gradients on a coarser k-mesh as a check (10 atoms, 648 k-points): 97 s on 4 vCPUs (Intel Xeon).", "r²SCAN+rVV10 single point (10 atoms, 294 k-points): 62 s on 4 vCPUs (Intel Xeon).", "Together these used 22 vCPU-minutes."]}}